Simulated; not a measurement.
{"series": "C adatoms on faces of Pd", "what_changes": "the face", "about": "These values are gathered from the members' own records, and the series may have further members that aren't given here. A pair of members is compared in the methods that have both. The methods disagree on it if two put it in opposite orders, each by more than any stated margin, and it's otherwise too close to tell if one is within that margin. Signs are counted likewise. A percentage is null where the mean size is within the margin. Agreement between methods doesn't show that they're right.", "quantities": [{"quantity": "barrier for hopping, in the easiest direction, in eV", "methods_and_checks": ["Plane-wave PAW in the DFT code. Sites and paths were searched on a learned potential that was corrected to each member's first method, and were converged in every semilocal one, while any hybrid's values are single points. A barrier for hopping is the highest saddle on the lowest route that was found from the adatom's lowest site to a copy of it, less that site's energy. On flat faces, mostly of metals, r²SCAN+rVV10's barriers have a median error of 26% against 87 measurements, which misses our mark of 20%."], "members": [{"member": "Pd(100)", "note": "Its own record lists a doubt.", "PBEsol": 1.25, "r²SCAN+rVV10": 1.13, "RPBE": 1.024}, {"member": "Pd(111)", "note": "Its own record lists a doubt.", "PBEsol": 0.65, "r²SCAN+rVV10": 0.645, "RPBE": 0.601}], "agreement": {"margin": 0.02, "all methods": {"on_each_member's_sign": {"agree": 2, "disagree": 0}, "on_each_pair's_order": {"agree": 1, "disagree": 0}}, "r²SCAN+rVV10 against PBEsol": {"on_each_member's_sign": {"agree": 2, "disagree": 0}, "on_each_pair's_order": {"agree": 1, "disagree": 0}, "mean_difference": -0.0625, "mean_absolute_difference_as_percent_of_the_mean_size": 6.6, "mean_absolute_difference_in_changes_between_members_as_percent_of_their_mean_size": 19.2}, "RPBE against PBEsol": {"on_each_member's_sign": {"agree": 2, "disagree": 0}, "on_each_pair's_order": {"agree": 1, "disagree": 0}, "mean_difference": -0.138, "mean_absolute_difference_as_percent_of_the_mean_size": 14.5, "mean_absolute_difference_in_changes_between_members_as_percent_of_their_mean_size": 29.5}}}, {"quantity": "adsorption energy, in eV", "methods_and_checks": ["Plane-wave PAW in the DFT code. Sites and paths were searched on a learned potential that was corrected to each member's first method, and were converged in every semilocal one, while any hybrid's values are single points. An adsorption energy is from the clean slab and the free atom, and is negative where the atom binds. Against 26 measured adsorption energies of metal atoms, nearly all on metals, r²SCAN+rVV10's median error is 26% (0.53 eV; always guessing the measured median gives 15%), and it binds too strongly in 21. That misses our mark of 10%."], "members": [{"member": "Pd(100)", "note": "Its own record lists a doubt.", "PBEsol": -8.758, "r²SCAN+rVV10": -7.935, "RPBE": -7.539}, {"member": "Pd(111)", "note": "Its own record lists a doubt.", "PBEsol": -7.68, "r²SCAN+rVV10": -6.939, "RPBE": -6.661}], "agreement": {"margin": 0.02, "all methods": {"on_each_member's_sign": {"agree": 2, "disagree": 0}, "on_each_pair's_order": {"agree": 1, "disagree": 0}}, "r²SCAN+rVV10 against PBEsol": {"on_each_member's_sign": {"agree": 2, "disagree": 0}, "on_each_pair's_order": {"agree": 1, "disagree": 0}, "mean_difference": 0.782, "mean_absolute_difference_as_percent_of_the_mean_size": 9.5, "mean_absolute_difference_in_changes_between_members_as_percent_of_their_mean_size": 7.6}, "RPBE against PBEsol": {"on_each_member's_sign": {"agree": 2, "disagree": 0}, "on_each_pair's_order": {"agree": 1, "disagree": 0}, "mean_difference": 1.12, "mean_absolute_difference_as_percent_of_the_mean_size": 13.6, "mean_absolute_difference_in_changes_between_members_as_percent_of_their_mean_size": 18.6}}}]}